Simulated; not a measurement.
{"formula": "YbCd2Sb2", "space_group": "P-3m1", "property": "optical response and colour of a metal", "method": {"name": "r²SCAN+rVV10", "program": "dft", "known_error": "In our tests on 21 metals, its reflectance near 633 nm missed the measured one by 4 percentage points in the median, but by 19 to 28 in copper, TiN and AuAl₂, and in an earlier test by 38 in VN."}, "notes": ["The spectrum is that of independent particles, without local fields or spin–orbit coupling. The free electrons' damping isn't calculated, but taken as 0.1 eV. The transitions between bands are smeared by 0.1 eV, and their lifetimes, which would smooth peaks and dips, are left out.", "A reflectance is a flat surface's at normal incidence, and the colour is that of its mirror reflection in daylight. They and ε are means over polarisations. The film is free-standing and has that mean ε, and the sunlight is AM1.5G. The sphere is far smaller than the wavelength, and a value for a range is a mean over photon energy.", "Correlation, which makes the electrons of a narrow f band heavier, is left out, so the real plasma energies are probably lower. r²SCAN+rVV10 misplaces the f levels of Yb, so the transitions from or to them are unreliable.", "The remaining notes are on the crystal's structure and ground state.", "r²SCAN binds trivalent Yb too weakly, by about 0.6 eV for each Yb atom beyond its usual error, and divalent YbCl₂ by 0.4, in our tests against measurement."], "caution": "Some of these results are doubtful; see the notes after them.", "structure": {"cell": {"a": 4.652, "c": 7.428}, "sites": [["Yb", "1a", 0, 0, 0], ["Cd", "2d", "1/3", "2/3", 0.3684], ["Sb", "2d", "1/3", "2/3", 0.7681]], "relaxed_in": "r²SCAN+rVV10", "starting_structure": "a calculated one from the Materials Project"}, "values": {"unscreened_plasma_energy_of_free_electrons_eV": null, "polarisation_of_plasmon_and_onset": "none, as they are those of the mean ε", "lowest_plasmon_eV": null, "interband_onset_eV": null, "reflectance_percent": {"450 nm": 48, "550 nm": 44, "633 nm": 39, "650 nm": 38}, "permittivity_at_633_nm": {"ε1": 18, "ε2": 5.6}, "interband_ε2": {"0.5 eV": 7.7, "0.75 eV": 6.5, "1 eV": 8.4, "1.25 eV": 8.4, "1.5 eV": 6.5, "2 eV": 6.1, "3 eV": 24, "5 eV": 8.7}, "colour_CIELAB": {"L*": 72, "a*": -3, "b*": -6, "C*": 6}, "sunlight_absorbed_by_an_opaque_piece_percent": 59, "daylight_through_a_10_nm_film_percent": 30, "width_of_hyperbolic_range_eV": 0.0, "absorption_of_a_small_sphere_in_water_um2_per_um3": {"400 to 700 nm": 5.6, "700 to 1350 nm": 3.1}, "mean_interband_ε2_from_800_to_2500_nm": 7.5}, "ground_state": {"method": "r²SCAN+rVV10", "program": "dft", "energy_above_hull_meV_per_atom": 0, "magnetic_order": "none"}, "notes_on_the_results": {"notes": ["In this method it is a semimetal, whose few free carriers depend on how the Fermi level is smeared. Their plasma energy comes out about 1.3 eV (1.5 across c and 0.9 along c), which is too rough to count as a value, and the plasmon gets none either.", "Up to 8 eV, the mean ε₂ of the transitions between bands has local peaks of 8.1 at 1.0 eV and 25 at 3.2 eV. It is already over 1 at 0.3 eV, the lowest energy that is looked at, so no onset is given.", "Between 0.5 and 5 eV, a small sphere of it in water absorbs with its most prominent peak at 1.40 eV, where its cross-section for each volume is 3.6 μm² per μm³ and ε is 11 + 8.6i for the polarisation that absorbs most. By 5 eV that cross-section has risen further, to 59. The sphere's plasmon needs ε₁ near −3.5 and a small ε₂.", "From 3.40 eV to 3.47 eV, ε₁ is negative for one polarisation and positive for another. But to count as hyperbolic it has to be larger in size than ε₂ in both, and no such range is 0.05 eV wide. Within that stretch it comes nearest at 3.45 eV, where ε is −0.91 + 23i across c and 1.2 + 27i along c.", "The remaining notes are on the crystal's structure and ground state.", "r²SCAN puts ytterbium's filled 4f states too high, which often closes a gap. In that functional the crystal's electrons nearly fill whole bands, so the real one may well be a semiconductor.", "Spin–orbit coupling takes the ground state's density of states at the Fermi level from 0.17 to 1.43 per eV per atom. So large a change may come from a sharp peak, and is then unreliable."]}, "run_times": {"this_property": ["r²SCAN+rVV10 single point with independent-particle optics (5 atoms, 450 k-points, 44 empty bands): 8.2 min on 4 vCPUs (AMD EPYC)."]}}